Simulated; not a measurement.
{"formula": "Ba6MgGa", "space_group": "I4/mmm", "property": "relaxed structure and formation energy", "method": {"name": "r²SCAN", "program": "dft", "known_error": "On alloys and other crystals with few anions or none in our tests, it missed measured formation enthalpies by 0.05 eV per atom and volumes by 1.5% on average. Its competing phases and elements may have used any of our builds. Put on one zero, their energies agreed within 0.13 meV per atom in nine of ten, but about one magnetic run in fifty ended in another state."}, "notes": ["A learned potential took the relaxation's first steps, and DFT finished it. No distortion of lower symmetry was looked for, except any that an order of spins or orbitals brings, so the crystal may be unstable against one.", "The hull is built from a list of measured and predicted phases of these elements, in the same method. Most of those were relaxed by a learned potential and then loosely by DFT, which in a few left the potential's cell as it was.", "The states at the Fermi level are averaged over about 0.1 eV.", "A label such as Ba1 counts that element's sites, in the structure's order.", "The formation energy is relative to bcc Ba, hcp Mg and α-Ga.", "Our list of phases has no other structure of this formula, so none was compared."], "caution": "Some of these results are doubtful; see the notes after them.", "structure": {"cell": {"a": 5.978, "c": 23.276}, "sites": [["Ba", "4e", 0, 0, 0.2492], ["Ba", "8g", 0, 0.5, 0.0882], ["Mg", "2a", 0, 0, 0], ["Ga", "2b", 0, 0, 0.5]], "relaxed_in": "r²SCAN", "before_relaxation": {"source": "a calculated one from the Alexandria database", "space_group": "I4/mmm", "cell": {"a": 6.068, "c": 22.014}, "sites": [["Ba", "4e", 0, 0, 0.2508], ["Ba", "8g", 0, 0.5, 0.0906], ["Mg", "2a", 0, 0, 0], ["Ga", "2b", 0, 0, 0.5]]}}, "values": {"formation_energy_eV_per_atom": -0.125, "energy_above_hull_meV_per_atom": 25, "cohesive_energy_eV_per_atom": 2.22, "band_gap_eV": 0.0, "states_at_fermi_level_per_eV_per_atom": 0.6, "unenhanced_sommerfeld_coefficient_mJ_per_K2_per_mol_of_atoms": 1.42, "density_g_per_cm3": 3.66, "volume_Å3_per_atom": 51.99, "magnetic_order": "antiferromagnetic", "kind_of_order_is_decided_in_this_method": true, "net_moment_μB_per_formula_unit": 0.0, "dimensions_of_bonding": 3, "is_polar": false, "nearest_neighbours_Å": {"Ba–Ga": 3.63, "Ba–Mg": 3.63, "Ba–Ba": 4.11}, "neighbours": {"Ba1": "12 Ba (4 at 4.23, 4 at 4.79 and 4 at 4.82 Å) [distorted cuboctahedron]", "Ba2": "2 Mg at 3.63 Å, 2 Ga at 3.63 Å and 9 Ba (5 at 4.11 to 4.23 and 4 at 4.79 to 4.82 Å)", "Mg": "8 Ba at 3.63 Å [cube]", "Ga": "8 Ba at 3.63 Å [cube]"}, "lowest_mixture_of_other_formulas": [{"formula": "Ba2MgGa", "space_group": "Cmcm", "share_of_atoms": 0.5, "formation_energy_eV_per_atom": -0.299, "structure_is_from": "Alexandria"}, {"formula": "Ba", "share_of_atoms": 0.5}], "energy_above_that_mixture_meV_per_atom": 25}, "notes_on_the_results": {"notes": ["DFT often gives a metal weak moments that the real one lacks, so this one's may not be real."]}, "run_times": {"relaxation_and_ground_state": ["The learned potential PET-MAD, first guess at the structure, which DFT may not use (8 atoms): 8 s on 4 vCPUs (AMD EPYC).", "r²SCAN single point, 4 runs: from 8 s (8 atoms, 72 k-points, light settings) to 37 s (16 atoms, 36 k-points, spin-polarised, light settings) on 4 vCPUs (AMD EPYC), summing to 1.8 min.", "r²SCAN single point, 2 runs (16 atoms, 36 k-points, spin-polarised, light settings): 19 to 44 s each on 16 vCPUs (AMD EPYC).", "r²SCAN relaxation, 4 runs (spin-polarised): from 26 s (8 atoms, 100 k-points, 6 steps) to 50 s (16 atoms, 144 k-points, 3 steps) on 16 vCPUs (AMD EPYC), summing to 2.7 min.", "r²SCAN single point with band energies (16 atoms, 144 k-points, bands at 40 k-points, spin-polarised): 46 s on 16 vCPUs (AMD EPYC).", "Together these used 80 vCPU-minutes."]}}